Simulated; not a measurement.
{"formula": "TaCo4Zn3", "space_group": "I4/mmm", "property": "electric field gradients and quadrupole couplings", "method": {"name": "r²SCAN", "program": "dft", "known_error": "In our tests on 74 crystals, none a known magnet or with a U, 83 quadrupole couplings lay typically 10% from the measured ones, but small ones can be far off, and in four salts with nearly degenerate d orbitals Fe's Mössbauer splittings were mostly 1.6 to 3 times too large."}, "notes": ["The gradients are for atoms at rest. Vzz is the tensor's principal value of largest size. A coupling is the size of eQVzz/h, for the isotope's tabulated quadrupole moment Q (Stone, IAEA, INDC(NDS)-0833, 2021). A site's number counts its element's sites in the structure's order.", "Spin–orbit coupling is left out, which can move the gradients at and beside Ta. In our tests it moved some heavy elements' by next to nothing, and Bi's in Bi₂Se₃ by over half.", "The gradients are those of the magnetic state, whose order, uneven filling of the orbitals or slight distortion can give a site a gradient or an asymmetry that the structure's symmetry forbids. Where it makes a site's atoms differ, the largest is given. An NQR line leaves out the hyperfine field of that order, which would split it.", "The remaining notes are on the crystal's structure and ground state.", "r²SCAN puts the magnetic metals Cr, Fe and Co too low in energy beside many of their compounds, so one that has been made can seem unstable, most of all where that element is among its competing phases.", "r²SCAN can give a metal moments that are too large, or that the real one lacks, and can choose the wrong order."], "caution": "Some of these results are doubtful; see the notes after them.", "values": {"sites": {"Ta": {"Vzz_1e21_V_per_m2": 1.47, "asymmetry": 0.67, "isotope": "181Ta", "quadrupole_coupling_size_MHz": 113, "highest_NQR_line_MHz": 23.0}, "Co": {"Vzz_1e21_V_per_m2": 0.79, "asymmetry": 0.86, "Vzz_axis": "along c", "isotope": "59Co", "quadrupole_coupling_size_MHz": 8.03, "highest_NQR_line_MHz": 1.59}, "Zn1": {"Vzz_1e21_V_per_m2": 1.65, "asymmetry": 0.36, "isotope": "67Zn", "quadrupole_coupling_size_MHz": 4.88, "highest_NQR_line_MHz": 1.43}, "Zn2": {"Vzz_1e21_V_per_m2": 0.92, "asymmetry": 0.79, "isotope": "67Zn", "quadrupole_coupling_size_MHz": 2.72, "highest_NQR_line_MHz": 0.745}}}, "structure": {"cell": {"a": 4.144, "c": 11.516}, "sites": [["Ta", "2a", 0, 0, 0], ["Co", "8g", 0, 0.5, 0.1274], ["Zn", "2b", 0, 0, 0.5], ["Zn", "4e", 0, 0, 0.2527]], "relaxed_in": "r²SCAN", "starting_structure": "a calculated one from the Alexandria database"}, "ground_state": {"method": "r²SCAN", "program": "dft", "energy_above_hull_meV_per_atom": 67, "magnetic_order": "antiferromagnetic"}, "notes_on_the_results": {"notes": ["At Co, a coarser mesh of k-points changes the gradient by 6%.", "By Löwdin's projections, Co's d orbitals hold 7.97 electrons, and dxy + dx²−y² − (dxz + dyz)/2 − dz² is +0.04, with z along the axis of Vzz. These counts move charge from anions to cations, so they compare only between sites with like neighbours, and to about 0.03 electron. A positive imbalance makes Vzz more positive, but uneven p orbitals, which aren't counted, often outweigh it.", "At Ta, Zn1 and Zn2, a coarser mesh of k-points may change the gradient by up to a quarter, or by 0.04 × 10²¹ V/m² where it is small.", "Where the asymmetry is near 1, Vzz's sign and axis say little.", "The remaining notes are on the crystal's structure and ground state.", "In its magnetic order, a distortion strains the crystal by up to 2.1%, which is averaged out in the structure that is given."]}, "run_times": {"this_property": ["r²SCAN single point with electric field gradients, 2 runs (16 atoms, spin-polarised): 67 s (560 k-points) and 2.5 min (972 k-points) on 16 vCPUs (AMD EPYC).", "r²SCAN single point (16 atoms, 432 k-points, spin-polarised): 6.2 min on 16 vCPUs (AMD EPYC).", "Together these used 2.6 vCPU-hours."]}}